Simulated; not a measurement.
{"formula": "AlNbO4", "space_group": "C2/m", "property": "Raman spectrum", "method": {"name": "harmonic modes at Γ, from force constants, Born charges and Raman tensors by perturbation theory in r²SCAN, with Placzek's formula for a powder's areas at 532 nm and 300 K, off resonance", "program": "The DFT code, with our own scripts for the modes, their symmetries and their areas", "known_error": "In our tests on 40 insulators, half of 110 measured Raman lines were met within 1.4%, and nine in ten within 7%; the line of largest area was the one that is measured strongest in 8 of 10 crystals (whose spectra we took from memory), and no efficiency was set against a measured one."}, "notes": ["Strongest means of largest area. Widths aren't calculated, and a narrow line may stand taller.", "The remaining notes are on the crystal's structure and ground state.", "In a wide-gap oxide of Ti, V, Nb, Ta, Mo or W, the gap in r²SCAN is typically 0 to 15% below the measured edge of absorption, by our tests."], "values": {"lines_allowed_by_symmetry": 18, "strongest_line_cm-1": 927, "strongest_line_percent_of_area": 32, "strongest_line_efficiency_1e-9_per_cm_per_sr": 320, "total_efficiency_1e-9_per_cm_per_sr": 1000, "lines": [{"frequency_cm-1": 125, "symmetry": "Bg", "area_percent_of_strongest": 19, "kinetic_energy_and_motion": "Nb 88%"}, {"frequency_cm-1": 239, "symmetry": "Bg", "area_percent_of_strongest": 16, "kinetic_energy_and_motion": "O 89%"}, {"frequency_cm-1": 279, "symmetry": "Bg", "area_percent_of_strongest": 16, "kinetic_energy_and_motion": "O 94%"}, {"frequency_cm-1": 414, "symmetry": "Ag", "area_percent_of_strongest": 27, "kinetic_energy_and_motion": "O 73%, Al 23%"}, {"frequency_cm-1": 433, "symmetry": "Ag", "area_percent_of_strongest": 28, "kinetic_energy_and_motion": "O 65%, Al 34%; stretches Al–O"}, {"frequency_cm-1": 558, "symmetry": "Bg", "area_percent_of_strongest": 25, "kinetic_energy_and_motion": "O 91%; stretches Nb–O and Al–O"}, {"frequency_cm-1": 797, "symmetry": "Ag", "area_percent_of_strongest": 19, "kinetic_energy_and_motion": "O 91%; stretches Nb–O and Al–O"}, {"frequency_cm-1": 927, "symmetry": "Ag", "area_percent_of_strongest": 100, "kinetic_energy_and_motion": "O 93%; stretches Nb–O and Al–O"}], "other_lines_cm-1": [171, 184, 224, 346, 348, 462, 474, 505, 567, 721], "optical_modes_by_where_symmetry_allows_them": {"Raman": "12Ag + 6Bg", "infrared": "5Au + 10Bu"}, "mean_electronic_permittivity": 3.9}, "structure": {"cell": {"a": 12.135, "b": 3.766, "c": 6.482, "beta": 107.76}, "sites": [["Al", "4i", 0.2021, 0, 0.3235], ["Nb", "4i", 0.1047, 0, 0.7369], ["O", "4i", 0.0572, 0, 0.3624], ["O", "4i", 0.1409, 0, 0.0265], ["O", "4i", 0.2631, 0, 0.6417], ["O", "4i", 0.3576, 0, 0.2965]], "relaxed_in": "r²SCAN", "starting_structure": "a calculated one from the Materials Project"}, "ground_state": {"method": "r²SCAN", "program": "dft", "energy_above_hull_meV_per_atom": 0, "magnetic_order": "none"}, "notes_on_the_results": {"notes": ["Of the 18 lines, 8 are described in full. What is described has about 80% of the area, and takes in the 8 strongest.", "A separate calculation of its harmonic spectrum, by frozen waves, found no imaginary mode at its own wavevectors."]}, "run_times": {"this_property": ["r²SCAN DFPT Γ-point phonons, permittivity and Born charges with their ground state (12 atoms, 72 k-points, 288-point k-mesh for the field's response in a reduced basis): 4.5 min on 16 vCPUs (AMD EPYC).", "r²SCAN DFPT Raman tensors and χ⁽²⁾ with their ground state (12 atoms, 48 k-points, 144-point k-mesh for the field's response in a reduced basis): 5.1 min on 16 vCPUs (AMD EPYC).", "Together these used 2.6 vCPU-hours."]}}